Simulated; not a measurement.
{"formula": "La4Pt3Cu", "space_group": "Pm", "property": "optical response and colour of a metal", "method": {"name": "r²SCAN", "program": "dft", "known_error": "In our tests on 21 metals, its reflectance near 633 nm missed the measured one by 4 percentage points in the median, but by 19 to 28 in copper, TiN and AuAl₂, and in an earlier test by 38 in VN."}, "notes": ["The spectrum is that of independent particles, without local fields or spin–orbit coupling. The free electrons' damping isn't calculated, but taken as 0.1 eV. The transitions between bands are smeared by 0.1 eV, and their lifetimes, which would smooth peaks and dips, are left out.", "A reflectance is a flat surface's at normal incidence, and the colour is that of its mirror reflection in daylight. They and ε are means over polarisations. The film is free-standing and has that mean ε, and the sunlight is AM1.5G. The sphere is far smaller than the wavelength, and a value for a range is a mean over photon energy. The dip is the lowest clear local minimum from 390 to 750 nm, and its place is only rough.", "r²SCAN misplaces the f levels of La, so the transitions from or to them are unreliable.", "The lowest plasmon is taken as the first energy at which ε₁ rises through zero with an ε₂ under 2, or under 5 if that zero is sharp. The strongest peak of energy loss can lie far higher. Over 8 eV ε₁ often grazes zero, so the plasmon can be many eV wide, and another zero could have counted. Its energy hasn't been tested against measurement."], "structure": {"cell": {"a": 5.794, "b": 4.615, "c": 7.559, "beta": 90.7}, "sites": [["La", "1a", 0, 0, 0], ["La", "1a", 0.2241, 0, 0.4879], ["La", "1b", 0.4957, 0.5, 0.8669], ["La", "1b", 0.709, 0.5, 0.3596], ["Pt", "1a", 0.5174, 0, 0.1283], ["Pt", "1a", 0.7325, 0, 0.6417], ["Pt", "1b", 0.1897, 0.5, 0.2286], ["Cu", "1b", 0.982, 0.5, 0.7131]], "relaxed_in": "r²SCAN", "starting_structure": "a guess, made by putting other elements into another crystal's structure, and relaxing or resizing it with learned potentials"}, "values": {"unscreened_plasma_energy_of_free_electrons_eV": 3.22, "least_unscreened_plasma_energy_over_polarisations_eV": 2.91, "polarisation_of_plasmon_and_onset": "in the direction in which the crystal conducts best", "lowest_plasmon_eV": 11.6, "interband_onset_eV": null, "reflectance_percent": {"450 nm": 41, "550 nm": 46, "633 nm": 49, "650 nm": 50}, "permittivity_at_633_nm": {"ε1": -0.54, "ε2": 14}, "dip_in_reflectance": {"wavelength_nm": 460, "reflectance_percent": 41}, "interband_ε2": {"0.5 eV": 63, "0.75 eV": 49, "1 eV": 34, "1.25 eV": 26, "1.5 eV": 18, "2 eV": 13, "3 eV": 12, "5 eV": 8.2}, "plasmonic_quality_−ε1/ε2_at_633_nm": 0.04, "colour_CIELAB": {"L*": 73, "a*": 0, "b*": 5, "C*": 5}, "sunlight_absorbed_by_an_opaque_piece_percent": 45, "daylight_through_a_10_nm_film_percent": 33, "width_of_hyperbolic_range_eV": 0.0, "absorption_of_a_small_sphere_in_water_um2_per_um3": {"400 to 700 nm": 18, "700 to 1350 nm": 6.7}, "mean_interband_ε2_from_800_to_2500_nm": 36}, "ground_state": {"method": "r²SCAN", "program": "dft", "energy_above_hull_meV_per_atom": 3, "magnetic_order": "none"}, "notes_on_the_results": {"notes": ["The free electrons' plasma energy is 3.22 eV (3.6 along b, 3.1 along a and 2.9 along c). The plasmon is given for light polarised in the direction in which the crystal conducts best. That polarisation's ε₁ first rises through zero at 1.96 eV, but with an ε₂ of 12 that is too damped to count as a plasmon. The lowest zero that is sharp, or has little loss, is the plasmon at 11.60 eV.", "For light polarised in the direction in which the crystal conducts best, the ε₂ of the transitions between bands is already over 1 at 0.3 eV, the lowest energy that is looked at, so no onset is given. A clear window, in which it stays under 1 just above the plasmon, is looked for only where the plasmon lies under 5 eV.", "At 633 nm, by axis, ε is −3.5 + 13i along c, 0.04 + 12i along b and 1.8 + 16i along a. Depending on the polarisation, the reflectance runs from 46 to 52%, a contrast of 7 points by the unrounded values.", "The absorption of a small sphere of it in water has no strong, clear peak between 0.5 and 5 eV, but rises to 60 μm² per μm³ by 5 eV. The sphere's plasmon needs ε₁ near −3.5 and a small ε₂.", "From 1.70 eV to 2.58 eV, ε₁ is negative for one polarisation and positive for another, and that is the widest of several such stretches. But to count as hyperbolic it has to be larger in size than ε₂ in both, and no such range is 0.05 eV wide. Within that stretch it comes nearest at 1.88 eV, where ε is −4.3 + 14i along c and 2.3 + 16i along a."]}, "run_times": {"this_property": ["r²SCAN single point with independent-particle optics (8 atoms, 288 k-points, 72-point k-mesh for the optics, 180 bands, k·p interpolation between the k-points): 2.2 min on 4 vCPUs (AMD EPYC)."]}}